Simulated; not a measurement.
{"formula": "GaAl3N4", "space_group": "Pm", "property": "electric field gradients and quadrupole couplings", "method": {"name": "r²SCAN", "program": "dft", "known_error": "In our tests on 74 crystals, 83 quadrupole couplings of various elements lay typically 10% from the measured ones, and within 25% four times in five, though small ones can be far off."}, "notes": ["The gradients are for atoms at rest. Vzz is the tensor's principal value of largest size. A coupling is the size of eQVzz/h, for the isotope's tabulated quadrupole moment Q (Stone, IAEA, INDC(NDS)-0833, 2021). A site's number counts its element's sites in the structure's order.", "The remaining notes are on the crystal's structure and ground state.", "The gap in r²SCAN is typically 20 to 30% too narrow, by our tests."], "values": {"sites": {"Ga": {"Vzz_1e21_V_per_m2": 1.29, "asymmetry": 0.27, "isotope": "69Ga", "quadrupole_coupling_size_MHz": 5.34, "highest_NQR_line_MHz": 2.7}, "Al1": {"Vzz_1e21_V_per_m2": 0.39, "asymmetry": 0.36, "Vzz_axis": "along a (towards a neighbouring N)", "isotope": "27Al", "quadrupole_coupling_size_MHz": 1.37, "highest_NQR_line_MHz": 0.4}, "Al2": {"Vzz_1e21_V_per_m2": 0.36, "asymmetry": 0.4, "Vzz_axis": "along a (towards a neighbouring N)", "isotope": "27Al", "quadrupole_coupling_size_MHz": 1.27, "highest_NQR_line_MHz": 0.369}, "Al3": {"Vzz_1e21_V_per_m2": 0.4, "asymmetry": 0.36, "Vzz_axis": "at 88° to its shortest bond (to N)", "isotope": "27Al", "quadrupole_coupling_size_MHz": 1.42, "highest_NQR_line_MHz": 0.417}, "N1": {"Vzz_1e21_V_per_m2": 1.77, "asymmetry": 0.01, "isotope": "14N", "quadrupole_coupling_size_MHz": 0.874, "highest_NQR_line_MHz": 0.657}, "N2": {"Vzz_1e21_V_per_m2": 1.93, "asymmetry": 0.01, "isotope": "14N", "quadrupole_coupling_size_MHz": 0.955, "highest_NQR_line_MHz": 0.717}, "N3": {"Vzz_1e21_V_per_m2": -0.098, "asymmetry": 0.08, "isotope": "14N", "quadrupole_coupling_size_MHz": 0.048, "highest_NQR_line_MHz": 0.037}, "N4": {"Vzz_1e21_V_per_m2": -1.95, "asymmetry": 0.64, "isotope": "14N", "quadrupole_coupling_size_MHz": 0.962, "highest_NQR_line_MHz": 0.874}}}, "structure": {"cell": {"a": 5.038, "b": 3.125, "c": 5.411, "beta": 90.04}, "sites": [["Ga", "1a", 0, 0, 0], ["Al", "1a", 0.4985, 0, 0.3346], ["Al", "1b", 0.4988, 0.5, 0.8313], ["Al", "1b", 0.9992, 0.5, 0.4989], ["N", "1a", 0.3888, 0, 0.9999], ["N", "1a", 0.8761, 0, 0.3403], ["N", "1b", 0.3768, 0.5, 0.4991], ["N", "1b", 0.8741, 0.5, 0.8255]], "relaxed_in": "r²SCAN", "starting_structure": "a calculated one from the Materials Project"}, "ground_state": {"method": "r²SCAN", "program": "dft", "energy_above_hull_meV_per_atom": 4, "magnetic_order": "none"}, "notes_on_the_results": {"notes": ["By Löwdin's projections, Al1's p orbital along the axis of Vzz holds 0.44 electrons, and the two across it 0.45 each on average; Al2's p orbital along the axis of Vzz holds 0.43 electrons, and the two across it 0.45 each on average; Al3's p orbital along the axis of Vzz holds 0.44 electrons, and the two across it 0.44 each on average. These counts move charge from anions to cations, so they compare only between sites with like neighbours, and to about 0.03 electron. In our tests an imbalance of under 0.2 electron followed the gradient poorly."]}, "run_times": {"this_property": ["r²SCAN single point with electric field gradients (8 atoms, 450 k-points): 11 s on 4 vCPUs (AMD EPYC).", "r²SCAN single point (8 atoms, 450 k-points): 12 s on 4 vCPUs (AMD EPYC).", "Together these used 92 vCPU-seconds."]}}